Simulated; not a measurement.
{"formula": "RbCeSe2", "space_group": "R-3m", "property": "electronic permittivity and Born charges", "method": {"name": "HSE06 perturbation theory, with the ions held, on the structure from r²SCAN+rVV10, in its magnetic order and averaged over that order's domains", "program": "dft", "known_error": "In our tests of HSE06 on 15 magnetic insulators, beside four in which it gave no value or didn't finish, the electronic permittivity was typically 6% from the measured one, and no crystal's mean error was much over 10%, except in two compounds of Eu, whose values were 20 and 51% too high."}, "notes": ["The indices and the reflectance, at normal incidence, hold well below the gap and above the vibrations, and the polarisability is by Clausius and Mossotti's relation. A single permittivity is a mean over directions, and the single index and the reflectance follow from the mean electronic permittivity. The principal indices are listed lowest first, and the birefringence is their spread.", "Tensors have x along a and y in the plane of a and b, and a Born tensor is that of the atom at its site's listed position, with a row for each direction of the field.", "The structure's stability wasn't tested in HSE06.", "The remaining notes are on the crystal's structure and ground state.", "r²SCAN leaves the 4f electron of trivalent Ce at the Fermi level, which can make an insulator a metal. A partly filled 4f shell has several states in r²SCAN, and a calculation can end in one that is up to 0.1 eV per atom above the lowest.", "r²SCAN+rVV10 can choose the wrong magnetic order, or give one to a crystal that really has none."], "caution": "Some of these results are doubtful; see the notes after them.", "structure": {"cell": {"a": 4.394, "c": 23.62}, "sites": [["Rb", "3a", 0, 0, 0], ["Ce", "3b", 0, 0, 0.5], ["Se", "6c", 0, 0, 0.2343]], "relaxed_in": "r²SCAN+rVV10", "starting_structure": "a measured one from the Crystallography Open Database"}, "values": {"electronic_permittivity": 4.71, "refractive_index": 2.17, "principal_refractive_indices": [1.999, 2.252, 2.252], "birefringence": 0.253, "reflectance_below_the_gap": 0.136, "electronic_polarisability_Å3_per_formula_unit": 17.4, "electronic_permittivity_tensor": [[5.07, 0, 0], [0, 5.07, 0], [0, 0, 4.0]], "born_charges_e": [{"site": "Rb", "mean": 1.26, "tensor": [[1.01, 0, 0], [0, 1.01, 0], [0, 0, 1.76]]}, {"site": "Ce", "mean": 3.51, "tensor": [[4.33, 0, 0], [0, 4.33, 0], [0, 0, 1.87]]}, {"site": "Se", "mean": -2.39, "tensor": [[-2.67, 0, 0], [0, -2.67, 0], [0, 0, -1.82]]}]}, "ground_state": {"method": "r²SCAN+rVV10", "program": "dft", "energy_above_hull_meV_per_atom": 0, "magnetic_order": "antiferromagnetic", "kind_of_order_is_decided_in_this_method": false}, "notes_on_the_results": {"notes": ["Where the gap without exact exchange is narrow or closed, as it is here, HSE06's electronic permittivity can be far off.", "The remaining notes are on the crystal's structure and ground state.", "The magnetic order is undecided, since the lowest states are too close to rank with confidence.", "Beside the open 4f shell of trivalent Ce, the gap in r²SCAN+rVV10 usually opens at the 4f levels, and one of this size was typically a third of HSE06's in our tests."]}, "run_times": {"this_property": ["HSE06 single point (8 atoms, 36 k-points, spin-polarised): 6.4 min on 16 vCPUs (AMD EPYC).", "HSE06 DFPT permittivity and Born charges with their ground state (8 atoms, 36 k-points, 192-point k-mesh for the field's response in a reduced basis, 240-point k-mesh for the sum of the electric susceptibility, 12-point k-mesh for the exact exchange in that response, spin-polarised): 70 min on 32 vCPUs (AMD EPYC).", "Together these used 39 vCPU-hours."]}}